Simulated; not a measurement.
{"formula": "Mg2TeSe", "space_group": "Cm", "property": "band gap", "method": {"name": "HSE06, without phonons or spin–orbit coupling, but for the values that name the coupling", "program": "dft", "known_error": "In our tests on 150 semiconductors to which it gave 1 to 4 eV, HSE06 missed the measured gap by 0.3 eV on average, and was up to about 1 eV too narrow in ionic ones."}, "notes": ["HSE06's band edges were sought on its k-mesh, at points where the ground state's bands lie at or near their edges, and where its own levels pointed to a narrower gap. So a place that symmetry doesn't fix is usually taken from those bands, and is only rough.", "The change that spin–orbit coupling makes to the gap is from HSE06 made self-consistent with it.", "In our tests on 16 gaps under 4 eV, HSE06 with the coupling was 0.2 eV narrower than measured on average, and it can be 1 eV narrower in an ionic crystal.", "Coordinates of k are in the reciprocal axes of the conventional cell."], "values": {"band_gap_eV": 3.01, "gap_type": "indirect", "valence_top_at": "near k = (0.8, 0, −0.29)", "conduction_bottom_at": "Γ", "least_direct_gap_eV": 3.06, "least_direct_gap_at": "Γ", "band_gap_with_spin_orbit_eV": 2.89, "gap_type_with_spin_orbit": "direct, or nearly so", "least_direct_gap_with_spin_orbit_eV": 2.89}, "structure": {"cell": {"a": 14.476, "b": 4.377, "c": 7.567, "beta": 100.3}, "sites": [["Mg", "2a", 0, 0, 0], ["Mg", "2a", 0.2345, 0, 0.7426], ["Mg", "2a", 0.4795, 0, 0.4596], ["Mg", "2a", 0.7451, 0, 0.2121], ["Te", "2a", 0.4294, 0, 0.7971], ["Te", "2a", 0.6741, 0, 0.5307], ["Se", "2a", 0.1814, 0, 0.0488], ["Se", "2a", 0.9257, 0, 0.2862]], "relaxed_in": "r²SCAN+rVV10", "starting_structure": "a calculated one from the Alexandria database"}, "ground_state": {"method": "r²SCAN+rVV10", "program": "dft", "energy_above_hull_meV_per_atom": 26, "band_gap_eV": 2.73, "band_gap_with_spin_orbit_eV": 2.63, "magnetic_order": "none"}, "run_times": {"this_property": ["HSE06 single point with band energies, 2 runs (8 atoms, bands at 1 k-point): 14 s (16 k-points) and 27 s (48 k-points) on 16 vCPUs.", "HSE06+SOC single point with band energies (8 atoms, 16 k-points, bands at 1 k-point): 76 s on 16 vCPUs (AMD EPYC).", "Together these used 31 vCPU-minutes."]}}